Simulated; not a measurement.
{"kind": "the pinning of a ferroelectric domain wall by a point defect", "material": "AlN", "phase": "wurtzite (P6₃mc), whose non-polar parent has flat hexagonal layers. That phase is assumed, and needn't be the stable one, nor switch in practice", "condition": "on its own relaxed lattice", "wall": "180° wall on (21-30), an IDB* with a kink every 2½ cells, whose step moves those kinks", "defect": "Sc in place of Al paired with Sc in place of Al, neutral", "site": "at (0.333, 0.667, 0) and (−0.333, 0.333, 0.5) of the non-polar parent's cell", "method": "Plane-wave PAW DFT at 0 K, with no applied field and no zero-point energy, in our DFT code, whose builds are named with the runs below. The main method is r²SCAN+rVV10, on whose forces the structures were relaxed. The periodic cell has 216 sites and two walls, and is 27 Å long. Its vectors are held at the clean cell's, midway through a step. The defect repeats every 8.2 Å along the wall, one to 82 Å², and every energy is for that area. One wall was put at 8 places, 1.0 Å apart. At each, the defect began on its own site, wherever the switching had carried that, and its diffusion wasn't searched. Deep in a domain the defect lies 8.6 Å or more from either wall. Each time DFT relaxed it, the learned potential PET-MAD then relaxed 11 shaken copies, and DFT tried the lowest other forms that it found, and those from the wall's other places, if any. A wall's stated distance leaves out any slide or lean of under a fifth of a step. At its lowest place, the host's moves and any empty site count from a clean cell whose wall lies only about there, which can shift them by 0.1 Å or more. A climbing elastic band joins each place to the next. It began on the clean wall's path, and on another too where PET-MAD found a lower one from other orders of the moving rows. The values in r²SCAN, PBEsol, LDA and HSE06 are single points on the main method's structures, stretched to each one's own lattice, which tend to agree better than separate relaxations would. Our DFT code's energies are on a shifted 2×2×1 k-mesh, at a cutoff of 540 eV (510 in HSE06). Its search for lower electronic states was on for each of those points, which were closed shells, without spin.", "numerical_checks": "For 55 cases in AlN, GaN and ZnO, a cell of 1.5 or 2 times the area, with longer columns, changed 54 bindings by 0.012 eV on average (7% of their mean size, and 0.15 eV at most, though some under 0.04 eV rose by half or more), and one by 0.22 eV, or 46% (GaN's N vacancy with a charge of +3, which took another form in the wider cell). But the barrier through the defect, less the clean wall's, fell in 46 of the 47 that have one, on average by about 100% of its mean size, and in nine enough to change its sign. For three defects in PbTiO₃, at 2.25 times the area, those two changes were 27% and 87%. For six at HfO₂'s Pbca wall, at twice the area, they were 7% and 104%, and for a charged vacancy the second changed sign. At another of HfO₂'s (010) walls three bindings fell by 8 to 38%, most for a charged vacancy that had held the wall partway through a step. So barriers, and such bindings, hold only for the cell that is named. Other walls of fluorites, and the niobates, hadn't been compared so. In 16 cases VASP's bindings on the same structures differed by 4% on average. Three times as many shaken copies changed none of 15 defects in AlN, HfO₂ and PbTiO₃ by over 1 meV, but shakes can miss a lower form altogether. Only fluorites can have had such starts, and the method says if they did. ", "series": ["The 180° wall on (21-30), an IDB* with a kink every 2½ cells, whose step moves those kinks, in AlN, on its own relaxed lattice, with a defect at (0.333, 0.667, 0) and (−0.333, 0.333, 0.5) of the non-polar parent's cell, in a supercell of 216 sites, changing the defect"], "lab_check": "No measured barrier or binding energy was found, nor any directly measured wall energy, so those are unchecked. The main method met five of six marks on walls' structure and gap, which were set beforehand. At GaN's (10-10) wall one domain's Ga layers lie 7.5 pm along c from the other's N layers, against a measured 8 ± 1 (7% less), and the wall expands by 4.7 pm, against 0 ± 4, which is the miss (1.7% of the planes' spacing; Labat et al., doi:10.1021/acsnano.5b03857). That plane is lower than (11-20), as is seen. The gap there is unchanged within 0.4%, where luminescence suggests a fall of 0.55% (arXiv:1607.04036). That met its mark only barely, so small changes of a gap shouldn't be trusted. In GaN with 31% Sc, the steps between facing columns are 2% larger for the metals, and 15% smaller for N, than those imaged in a film that its authors modelled at that share (arXiv:2312.08645).", "frame": "The wall lies in the xy plane, with the domain A above it and B below, and a step moves it upwards, so that B grows. From the non-polar parent, A's cations are shifted against its anions towards +x, and B's towards −x, and at a 90° wall both towards +z as well. A row is a line of atoms along x.", "meanings": "The binding energy is how far the lowest of the wall's places lies below the defect deep in the domain that it prefers. It's about zero or negative for a defect that repels the wall. The highest climb is the largest rise from any place to a later one as the wall passes, where steps beyond those calculated are taken to have the clean barrier.", "binding_energy_eV": {"r²SCAN+rVV10": 0.015, "r²SCAN": 0.004, "PBEsol": 0.047, "LDA": 0.048, "HSE06": 0.023}, "energy_deep_in_B_less_that_deep_in_A_eV": {"r²SCAN+rVV10": 0.0, "r²SCAN": 0.0, "PBEsol": 0.0, "LDA": 0.0, "HSE06": 0.0}, "clean_wall's_barrier_eV": {"r²SCAN+rVV10": 1.025, "r²SCAN": 1.027, "PBEsol": 0.94, "LDA": 0.976, "HSE06": 1.011}, "highest_climb_to_pass_the_defect_upwards_and_downwards_eV": {"r²SCAN+rVV10": [1.103, 1.103], "r²SCAN": [1.092, 1.092], "PBEsol": [1.042, 1.042], "LDA": [1.082, 1.082], "HSE06": [1.095, 1.095]}, "agreement": "The methods agree on the sign of the defect's binding energy to the wall, and span 92% of the largest value. The methods agree on the sign of the highest climb to pass the defect, in the harder direction, less the clean wall's barrier, and span 39% of the largest value.", "as_the_wall_passes": {"states": ["defect deep in A", "wall 3.6 Å below the pair's middle", "top of band 1", "wall 2.5 Å below the pair's middle", "top of band 2", "wall 1.5 Å below the pair's middle", "top of band 3", "wall 0.5 Å below the pair's middle", "top of band 4", "wall 0.5 Å above the pair's middle", "top of band 5", "wall 1.5 Å above the pair's middle", "top of band 6", "wall 2.5 Å above the pair's middle", "top of band 7", "wall 3.6 Å above the pair's middle", "defect deep in B"], "energies_eV": {"r²SCAN+rVV10": [0.0, 0.032, 1.087, 0.018, 1.056, 0.022, 0.821, -0.015, 0.986, -0.015, 0.821, 0.023, 1.056, 0.019, 1.087, 0.032, 0.0], "r²SCAN": [0.0, 0.03, 1.088, 0.017, 1.059, 0.028, 0.841, -0.004, 1.0, -0.004, 0.841, 0.029, 1.059, 0.018, 1.088, 0.03, 0.0], "PBEsol": [0.0, 0.023, 0.995, 0.01, 0.942, -0.012, 0.715, -0.047, 0.878, -0.047, 0.715, -0.012, 0.942, 0.011, 0.995, 0.024, 0.0], "LDA": [0.0, 0.025, 1.033, 0.011, 0.982, -0.013, 0.739, -0.048, 0.912, -0.048, 0.739, -0.013, 0.982, 0.012, 1.033, 0.026, 0.0], "HSE06": [0.0, 0.027, 1.071, 0.014, 1.028, 0.014, 0.806, -0.023, 0.968, -0.023, 0.806, 0.014, 1.028, 0.015, 1.071, 0.027, 0.0]}}, "in_r²SCAN+rVV10": {"clean_wall_energy_mJ_per_m2": 292, "single_domain": {"lattice_Å": {"a": 3.104, "c": 4.973}, "change_of_polarisation_as_the_wall_passes_by_Berry_phases_µC_per_cm2": 269.7}, "deep_in_A": {"Sc in place of Al": {"distances_to_the_nearest_counter_ions_Å": [2.03, 2.03, 2.05, 2.06, 2.84], "Bader_charge": 1.88}, "the second Sc in place of Al": {"distances_to_the_nearest_counter_ions_Å": [2.03, 2.04, 2.04, 2.07, 3.05], "Bader_charge": 1.88}, "from_the_first_part_to_the_second_Å": [2.58, -0.59, -1.75], "furthest_move_of_a_host_atom": "N, by 0.21 Å"}, "deep_in_B": {"Sc in place of Al": {"distances_to_the_nearest_counter_ions_Å": [2.03, 2.04, 2.04, 2.08, 3.05], "Bader_charge": 1.88}, "the second Sc in place of Al": {"distances_to_the_nearest_counter_ions_Å": [2.03, 2.03, 2.05, 2.06, 2.84], "Bader_charge": 1.88}, "from_the_first_part_to_the_second_Å": [2.58, -0.59, -1.75], "furthest_move_of_a_host_atom": "N, by 0.21 Å"}, "at_the_lowest_of_the_wall's_places": {"Sc in place of Al": {"distances_to_the_nearest_counter_ions_Å": [2.01, 2.03, 2.04, 2.1, 2.81], "Bader_charge": 1.88}, "the second Sc in place of Al": {"distances_to_the_nearest_counter_ions_Å": [2.03, 2.03, 2.04, 2.11, 2.79], "Bader_charge": 1.88}, "from_the_first_part_to_the_second_Å": [2.21, -0.59, -1.81], "furthest_move_of_a_host_atom": "N, by 0.23 Å"}}, "from_the_last_filled_level_to_the_first_empty_one_on_the_k-mesh_deep_in_A_deep_in_B_and_at_the_lowest_place_eV": {"r²SCAN+rVV10": [4.92, 4.92, 4.56], "HSE06": [5.87, 5.87, 5.54], "with_the_walls_and_no_defect": {"r²SCAN+rVV10": 5.59, "HSE06": 6.35}}, "structure_in_r²SCAN+rVV10": {"about": "The atoms within 3.9 Å of the first-named part of the defect at the lowest of the wall's places, in Å from it.", "atoms": ["Sc 0.000 0.000 0.000", "N -0.442 1.922 0.381", "N -0.465 -1.299 1.492", "N 0.103 -0.626 -1.937", "N 2.096 0.023 0.131", "N -2.807 -0.007 -0.017", "Sc 2.208 -0.591 -1.806", "Al -2.325 -1.223 1.381", "Al -2.339 1.794 0.344", "Al 0.202 2.363 2.052", "Al 0.181 -2.969 1.054", "Al 0.194 -0.617 3.093", "Al 2.679 1.739 0.383", "Al -0.488 -2.355 -2.149", "Al -0.503 3.001 -1.122", "Al 2.683 -1.195 1.380", "Al -0.484 0.593 -3.181", "Al -2.969 -0.596 -1.818", "N 0.089 -3.489 -0.770", "N -0.395 1.155 3.381", "N 0.101 2.352 -2.793", "N 2.094 2.359 2.049", "N 2.107 -2.945 1.021", "N 2.093 -0.606 3.075"]}, "run_times": ["r²SCAN+rVV10 relaxation of the unit cell in our DFT code, with starts or steps proposed by the learned potential PET-MAD, and its Berry phases (4 atoms): 26 s on 8 vCPUs (AMD EPYC).", "r²SCAN+rVV10 relaxations and elastic bands of a clean wall in our DFT code, with starts or steps proposed by the learned potential PET-MAD (108 atoms): 710 s on 8 vCPUs (AMD EPYC).", "r²SCAN+rVV10 single points in our DFT code, with a search for lower electronic states, 2 runs (108 to 216 atoms): 142 to 404 s each on 8 vCPUs (AMD EPYC).", "r²SCAN+rVV10 relaxations and elastic bands of the clean wall in the defect's cell, in our DFT code, with starts or steps proposed by the learned potential PET-MAD (216 atoms): 2,170 s on 16 vCPUs (AMD EPYC).", "r²SCAN+rVV10 relaxations of the defect with the wall at one place, in our DFT code, with starts or steps proposed by the learned potential PET-MAD, 10 runs (216 atoms): 101 to 144 s each on 16 vCPUs (AMD EPYC).", "r²SCAN+rVV10 relaxations in our DFT code, where the defect's forms at the wall's places differed, from each other's (216 atoms): 67 s on 16 vCPUs (AMD EPYC).", "r²SCAN+rVV10 elastic bands of one step of the wall, in our DFT code, with starts or steps proposed by the learned potential PET-MAD, 7 runs (216 atoms): 533 to 939 s each on 16 vCPUs (AMD EPYC).", "r²SCAN relaxation of the unit cell in our DFT code, with starts or steps proposed by the learned potential PET-MAD, and its Berry phases (4 atoms): 22 s on 8 vCPUs (AMD EPYC).", "r²SCAN single points in our DFT code, with a search for lower electronic states (216 atoms): 356 s on 8 vCPUs (AMD EPYC).", "PBEsol relaxation of the unit cell in our DFT code, with starts or steps proposed by the learned potential PET-MAD, and its Berry phases (4 atoms): 20 s on 8 vCPUs (AMD EPYC).", "PBEsol single points in our DFT code, with a search for lower electronic states (216 atoms): 223 s on 8 vCPUs (AMD EPYC).", "LDA relaxation of the unit cell in our DFT code, with starts or steps proposed by the learned potential PET-MAD, and its Berry phases (4 atoms): 17 s on 8 vCPUs (AMD EPYC).", "LDA single points in our DFT code, with a search for lower electronic states (216 atoms): 212 s on 8 vCPUs (AMD EPYC).", "HSE06 relaxation of the unit cell in our DFT code, with starts or steps proposed by the learned potential PET-MAD (4 atoms): 19 s on 8 vCPUs (AMD EPYC).", "HSE06 single points in our DFT code, with a search for lower electronic states, 2 runs (216 atoms): 95 to 178 s each on one H200.", "r²SCAN+rVV10 single points in our DFT code, with a search for lower electronic states (216 atoms): 1,398 s on 16 vCPUs (AMD EPYC).", "r²SCAN single points in our DFT code, with a search for lower electronic states (216 atoms): 1,281 s on 16 vCPUs (AMD EPYC).", "PBEsol single points in our DFT code, with a search for lower electronic states (216 atoms): 311 s on 16 vCPUs (AMD EPYC).", "LDA single points in our DFT code, with a search for lower electronic states (216 atoms): 253 s on 16 vCPUs (AMD EPYC)."]}